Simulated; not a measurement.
{"formula": "CoHf4S8", "space_group": "C2/m", "property": "band gap", "method": {"name": "HSE06, without phonons or spin–orbit coupling", "program": "dft", "known_error": "In our tests HSE06 left no gap in two magnets that are measured to have one of about 1 eV or more."}, "notes": ["The calculation keeps the crystal's symmetry, so it could miss a gap that needs orbitals or charges to order, or atoms to pair.", "The remaining notes are on the crystal's structure and ground state.", "Without a U, r²SCAN can turn an insulating sulfide or selenide with moments into a metal, as r²SCAN did GaV₄S₈ in our tests, though most such metals had no gap in HSE06 either.", "r²SCAN can give a metal moments that are too large, or that the real one lacks, and can choose the wrong order.", "r²SCAN puts the magnetic metals Cr, Fe and Co too low in energy beside many of their compounds, so this crystal's energy above the hull may be too high."], "caution": "The crystal's structure or ground state is in some doubt; see the notes after the results.", "values": {"band_gap_eV": 0.0}, "structure": {"cell": {"a": 11.635, "b": 7.2, "c": 8.514, "beta": 132.97}, "sites": [["Co", "2a", 0, 0, 0], ["Hf", "4h", 0, 0.2549, 0.5], ["Hf", "4i", 0.2579, 0, 0.0033], ["S", "4i", 0.037, 0, 0.3273], ["S", "4i", 0.4535, 0, 0.6638], ["S", "8j", 0.2043, 0.244, 0.1657]], "relaxed_in": "r²SCAN", "starting_structure": "a guess, made by putting other elements into another crystal's structure, and relaxing or resizing it with learned potentials"}, "ground_state": {"method": "r²SCAN", "program": "dft", "energy_above_hull_meV_per_atom": 45, "band_gap_eV": 0.0, "band_gap_with_spin_orbit_eV": 0.0, "magnetic_order": "ferromagnetic", "kind_of_order_is_decided_in_this_method": false}, "notes_on_the_results": {"notes": ["Neither spin has a gap at the Fermi level in HSE06.", "The remaining notes are on the crystal's structure and ground state.", "The magnetic order is undecided, since the lowest states are too close to rank with confidence.", "The ground state's Fermi level lies about 0.5 eV above a gap of about 0.4 eV, with 1 electron between them for every 13 atoms."]}, "run_times": {"this_property": ["HSE06 single point with band energies, 2 runs (13 atoms, 4×4×4 k-mesh, bands at 5 k-points, spin-polarised): 2.1 to 2.5 min each on 16 vCPUs (Intel Xeon).", "PBEsol+U single point, 2 runs (13 atoms, 12 k-points, spin-polarised): 14 s each on 4 vCPUs (Intel Xeon).", "PBEsol+U search for the lowest filling of the orbitals (13 atoms, 12 k-points, spin-polarised, light settings): 38 s on 4 vCPUs (Intel Xeon).", "Together these used 78 vCPU-minutes."]}}